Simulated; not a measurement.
{"formula": "Th3Sb2N2", "space_group": "C2/m", "property": "Bader charges", "method": {"name": "r²SCAN, with Bader's analysis of the density", "program": "our DFT code", "known_error": "In our tests on over 100 crystals, our DFT code's and VASP's mean charges of an element differed by 0.01 e in the median, and by about 0.3 e at most, in perchlorates, where our DFT code's match a calculation with all the electrons."}, "notes": ["Sites are numbered by element in the order of the structure's list, and are given only where an element's atoms differ by 0.05 e or more.", "A Bader charge is not an oxidation state: in a salt it's usually smaller, and in an alloy it also counts how the atoms share the space.", "Our own script averages the atoms' charges, and gives any maximum of the density on a bond between two like atoms of a non-metal or metalloid to those atoms.", "The values leave out spin–orbit coupling."], "caution": "The crystal's structure or ground state is in some doubt; see the notes after the results.", "structure": {"cell": {"a": 12.847, "b": 4.172, "c": 7.723, "beta": 122.76}, "sites": [["Th", "2a", 0, 0, 0], ["Th", "4i", 0.1944, 0, 0.7661], ["Sb", "4i", 0.4304, 0, 0.6476], ["N", "4i", 0.2042, 0, 0.0778]], "relaxed_in": "r²SCAN", "starting_structure": "a calculated one from the Alexandria database"}, "values": {"mean_charges_e": {"Th": 2.15, "Sb": -1.46, "N": -1.76}, "charges_of_unlike_sites_e": {"Th1": 2.01, "Th2": 2.22}, "mean_basin_volumes_Å3": {"Th": 22.1, "Sb": 39.1, "N": 14.8}}, "ground_state": {"method": "r²SCAN", "program": "our DFT code", "energy_above_hull_meV_per_atom": 0, "magnetic_order": "none"}, "notes_on_the_results": {"notes": ["The remaining notes are on the crystal's structure and ground state.", "In r²SCAN, a gap as narrow as this crystal's is often half the real one, or less."]}, "run_times": {"this_property": ["Our DFT code, r²SCAN single point with Bader charges (7 atoms, 540 k-points): 6 s on 16 vCPUs (AMD EPYC)."]}}